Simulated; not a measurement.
{"step": "CH3NCCH2* → CH3N* + CH2C*", "face": "CsCl-type RuSi(110)", "about": "Part of a network of reactions for the thermal atomic layer deposition of RuSi on itself. The slab was cut from the crystal at rev-vdW-DF2's lattice (a = 2.931 Å), and is 6.3 Å thick, with its lowest 50% of atoms held and Ru and Si outermost. In rev-vdW-DF2 it had the lowest surface energy of 8 endings of 5 low-index faces that aren't polar, each in its smallest cell, at chemical potentials midway between those of the film's equilibria with its two neighbouring solids. In rev-vdW-DF2's tests of this slab with Cl, CO and an adatom, a finer k-mesh than the energies' moved an energy of adsorption by up to 0.03 eV (1.5%), a wider cell (where the site was the same) by 0.02 eV (1.1%), and more held layers by 0.04 eV (2.2%), where the percentages are of those energies' mean size. The film is taken to be this form of the crystal, though it may grow in another, or be amorphous.", "method": "Plane-wave PAW DFT in our DFT code. rev-vdW-DF2 made the structures and vibrations, from starts that learned potentials proposed, and r²SCAN+rVV10, optB88-vdW and RPBE are single points on those structures. optB88-vdW is close kin to rev-vdW-DF2, so their agreement shows little, and RPBE has no dispersion, so it binds large fragments too weakly. A star marks what is adsorbed. Each fragment is alone in its cell on a clean face, where a film that grows is crowded and rough. Energies are electronic, with no zero-point energy unless they say so. The slab is Ru32Si32, with its lowest 32 atoms held, in a cell of 0.97 nm² by 22.5 Å, with a dipole correction. Its k-mesh is 2×2 shifted for structures and 3×3 for energies, which are extrapolated from a Gaussian smearing of 0.2 eV. Each energy had a search for lower electronic states. rev-vdW-DF2's also tested for a magnet, and the other methods have spin only where it found one. Wavenumbers are with the slab held still, so by the reduced mass the stretch of a bond to one of its atoms is too low, by up to about half where that atom is much the lighter. Reactants and products are each at their lowest found, and apart, from runs that aren't among those timed here. Free molecules and solids were relaxed in rev-vdW-DF2 too, in cells and meshes of their own, and each method has one cutoff for them and the slab. Atoms count as bonded within 1.22 times the sum of their covalent radii plus 0.1 Å, and hollows of different stacking aren't told apart.", "search": "The learned potential PET-MAD began 18 scans and 40 guesses with the bonds half made, and refined the lowest, which it also tried at 24 other places. Another learned potential climbed from 32 copies of the lowest tops. DFT tried 2 of the lowest paths, and a lower one may exist. Moves between sites and conformers are taken to be faster than the step. One calculator jumped between all these structures, which is the likely cause of any warning on its trajectory's energy.", "known_errors": ["Against 15 barriers of small molecules on Ru, Rh, Ir and NiAl, derived from measurements (three are those of functionals that match molecular beams, one of them RPBE), the mean absolute error was 0.41 eV (46% of the mean size) in rev-vdW-DF2, 0.50 (55%) in r²SCAN+rVV10, 0.35 (39%) in optB88-vdW and 0.16 (18%) in RPBE. On average rev-vdW-DF2 put the 7 from the gas 0.56 eV (77%) too low, the 5 splittings on the surface 0.29 eV (31%) too low and the 3 recombinations 0.28 eV (22%) too high. In rev-vdW-DF2, 29 differences between them of over 0.2 eV (0.87 on average) were 58% off, and 86% had the right sign. So rev-vdW-DF2 missed our pass mark (0.2 eV and 25%, with differences under 50% off and 85% right in sign). RPBE met it. Trends between faces are barely tested. No measured case had a halogen, a precursor or a large ligand, or was on Mo or a silicide.", "A random 162 steps were searched again on PET-MAD alone, about three times as hard and from another seed. In rev-vdW-DF2 its top was over 0.1 eV lower (about 14% of a typical barrier) in 24, and that much higher in 11. Only 10 of the lower ones were converged saddles that lead to the products, and those were at most 0.5 eV lower.", "As a test of the program alone, VASP made r²SCAN+rVV10 single points on the same structures for 1099 steps of smaller fragments without spin. Its barriers differed from our DFT code's by a mean 0.004 eV (0.6% of their mean size), and by at most 0.03."], "outcome": "The top is a saddle that was converged on DFT's forces, with a negative curvature along its mode. DFT relaxations from its two sides gave the structures before and after it. Those could stop at 0.05 eV/Å, so either may be a shelf and no true minimum.", "top_above_the_reactants_eV": {"rev-vdW-DF2": 0.94, "r²SCAN+rVV10": 1.05, "optB88-vdW": 0.93, "RPBE": 0.99, "range": "0.12 eV, 12% of their mean size (0.12 eV without RPBE)"}, "top_above_the_free_molecule_eV": {"rev-vdW-DF2": -0.92, "r²SCAN+rVV10": -1.04, "optB88-vdW": -0.87, "RPBE": 0.48, "range": "1.52 eV, 184% of their mean size (0.17 eV without RPBE)", "signs": "differ, but only by RPBE's"}, "reaction_energy_eV": {"rev-vdW-DF2": -0.5, "r²SCAN+rVV10": -0.51, "optB88-vdW": -0.49, "RPBE": -0.38, "range": "0.13 eV, 28% of their mean size (0.02 eV without RPBE)", "signs": "agree"}, "rates": {"about": "By transition-state theory, at kT/h over the highest in free energy of the top and the two sides, with no tunnelling, diffusion or count of equivalent paths. Where two fragments meet, a constant is per site, and is to be multiplied by both coverages. The adsorbate's atoms vibrate harmonically on a rigid slab, with imaginary modes and those under 50 cm⁻¹ raised to that, which understates the entropy of what is loosely bound.", "°C": [200, 300, 400], "forward": {"rev-vdW-DF2_zero_point_change_to_the_top_eV": -0.08, "rev-vdW-DF2_prefactor_over_the_top_at_300_°C_per_s": "3.3e+13", "log10_rate_constant_per_s": {"rev-vdW-DF2": [4.2, 5.9, 7.1], "r²SCAN+rVV10": [3.1, 5.0, 6.3], "optB88-vdW": [4.3, 6.0, 7.2], "RPBE": [3.7, 5.5, 6.7], "range": [1.2, 1.0, 0.9], "range_without_RPBE": [1.2, 1.0, 0.9]}}, "backward": {"rev-vdW-DF2_zero_point_change_to_the_top_eV": -0.04, "rev-vdW-DF2_prefactor_over_the_top_at_300_°C_per_s": "2.5e+13", "log10_rate_constant_per_s": {"rev-vdW-DF2": [-1.6, 1.0, 2.9], "r²SCAN+rVV10": [-2.8, 0.0, 2.1], "optB88-vdW": [-1.5, 1.2, 3.0], "RPBE": [-0.8, 1.7, 3.5], "range": [2.0, 1.7, 1.4], "range_without_RPBE": [1.3, 1.2, 0.9]}}, "from_the_gas": {"about": "Of an ideal gas that is trapped at every collision, and then either leaves or takes this step, on 15 sites a nm².", "collisions_per_site_and_s_at_10_Pa": [11000.0, 9900.0, 9100.0], "log10_chance_per_collision": {"rev-vdW-DF2": [0.0, 0.0, 0.0], "r²SCAN+rVV10": [0.0, 0.0, 0.0], "optB88-vdW": [0.0, 0.0, -0.1], "RPBE": [-11.0, -10.0, -9.2], "range": [11.0, 10.0, 9.2], "range_without_RPBE": [0.0, 0.0, 0.1]}}}, "in_rev-vdW-DF2": {"apart": {"CH3NCCH2*": "C to 1 Ru; C to 1 Ru and 1 Si; N to 1 Ru and 1 Si", "CH3N*": "N to 2 Ru and 1 Si", "CH2C*": "C to 2 Ru and 1 Si; C to 1 Ru"}, "along_the_path": {"before": {"eV_against_the_top_on_the_structures_mesh": -0.88, "parting_C4–N5_Å": 1.4, "bonded": "C to 1 Ru; C to 1 Ru and 1 Si; N to 1 Ru and 1 Si"}, "top": {"eV_against_the_top_on_the_structures_mesh": 0.0, "parting_C4–N5_Å": 1.92, "bonded": "C to 1 Ru; C to 2 Ru and 1 Si; N to 1 Ru and 1 Si"}, "after": {"eV_against_the_top_on_the_structures_mesh": -1.53, "parting_C4–N5_Å": 2.87, "bonded": "C to 1 Ru; C to 2 Ru and 1 Si; N to 2 Ru and 1 Si"}}, "at_the_top": {"bonds_to_the_slab_Å": {"C1–Ru(s)": [2.27], "C4–Si(s)": [1.84], "C4–Ru(s)": [2.09, 2.29], "N5–Si(s)": [1.78], "N5–Ru(s)": [2.13]}, "own_bonds_Å": {"C1–H2": 1.1, "C1–H3": 1.09, "C1–C4": 1.42, "N5–C6": 1.46, "C6–H7": 1.1, "C6–H8": 1.1, "C6–H9": 1.1}, "bader_charge_e": -1.81, "bader_charges_e": {"C1": -0.12, "H2": 0.03, "H3": 0.03, "C4": -0.83, "N5": -1.31, "C6": 0.34, "H7": 0.01, "H8": 0.02, "H9": 0.02}, "work_function_eV": {"clean": 5.14, "with_it": 4.53}, "d_band_centre_of_the_bonded_atoms_when_clean_eV": -1.33, "largest_move_of_a_slab_atom_Å": 0.33, "wavenumbers_cm-1": "483i 53 122 182 218 265 352 376 425 539 610 709 871 1017 1061 1076 1110 1250 1388 1419 1422 1439 2914 2975 2988 2993 3068", "structure_Å": "C1 0.00 0.00 2.02; H2 -0.17 0.95 2.54; H3 0.58 -0.73 2.59; C4 -0.96 -0.44 1.08; N5 -2.22 -1.86 1.41; C6 -2.22 -2.32 2.79; H7 -1.99 -3.39 2.88; H8 -1.46 -1.76 3.36; H9 -3.20 -2.12 3.24; Ru(s) 0.89 0.28 -0.06; Si(s) -1.99 0.59 -0.04; Ru(s) -0.74 -2.16 -0.09; Si(s) -3.48 -1.86 0.16"}}, "notes": ["No barrier was sought between the gas and its adsorbed state."], "run_times": ["a search for a fragment's poses with the learned potential PET-MAD (73 atoms): 297 s on 16 vCPUs (AMD EPYC).", "a search for a step's saddles with the learned potential PET-MAD (73 atoms): 608 s on 16 vCPUs (AMD EPYC).", "rev-vdW-DF2 search for a saddle and its ends in our DFT code, with the learned potential PET-MAD choosing the steps (73 atoms): 621 s on 16 vCPUs (Intel Xeon).", "rev-vdW-DF2 relaxation of a slab in our DFT code (64 atoms): 22 s on 16 vCPUs (AMD EPYC).", "rev-vdW-DF2 single point on a slab in our DFT code, with a search for lower electronic states, 3 runs (64 to 73 atoms): 13 to 369 s each on 16 vCPUs (AMD EPYC, Intel Xeon).", "r²SCAN+rVV10 single point on a slab in our DFT code, with a search for lower electronic states, 2 runs (64 to 73 atoms): 57 to 173 s each on 16 vCPUs (AMD EPYC, Intel Xeon).", "optB88-vdW single point on a slab in our DFT code, with a search for lower electronic states, 2 runs (64 to 73 atoms): 25 to 79 s each on 16 vCPUs (AMD EPYC, Intel Xeon).", "RPBE single point on a slab in our DFT code, with a search for lower electronic states, 2 runs (64 to 73 atoms): 15 to 34 s each on 16 vCPUs (AMD EPYC, Intel Xeon).", "searches for saddles and their ends with a learned potential, and not DFT (73 atoms): 5 s on one shared H100.", "rev-vdW-DF2 force constants of an adsorbate by finite differences in our DFT code, 2 runs (73 atoms): 254 to 286 s each on 16 vCPUs (AMD EPYC)."]}